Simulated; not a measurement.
{"formula": "Y3Al5O12", "space_group": "Ia-3d", "property": "a dopant's or impurity's charge states, levels and formation energy", "of": {"defect": "Er on Y's site"}, "series": ["Guests on Y's site in Y3Al5O12 (Ia-3d)", "Er on Y's site in different crystals"], "results": {"r²SCAN": {"method": {"name": "r²SCAN supercell at one k-point, searched from several starting structures in PBEsol, corrected for its size, and set against HSE06's band edges, with the energies of the states that are stable or nearly so from a larger supercell of 160 atoms, with the 4f electrons of Er held in the core, as many as Er³⁺ has", "program": "VASP 6.6.1 for the supercells and the alignment of the band edges, and our DFT code for the host's permittivities, gap in HSE06 and competing phases, with our own scripts for the search, the relaxations and the size correction", "known_error": "As it's run here, against 16 measured levels of s and p elements on a site (12 in Si or Ge), this method was 0.09 eV off on average, or 7% of the gap (34% at worst), where guessing mid-gap is 31% off. That passed our mark. It gave no value for 2 more. The tests of the method as it's run here weren't blind: the calculation, and our rules for which values count, were refined after results on those cases had been seen, though nothing was fitted to them. Any level at which the 4f shell of Er gains or loses an electron is missing, and so is any charge that needs one. Formation energies were checked only for 8 interstitial 3d metals in Si, and were 0.43 eV (16%) from measured ones on average, and mostly too low.", "formation_energies": "They are VASP's, all raised by 0.26 eV, which is our DFT code's difference from it on single points at a charge of 0, each with its own elements. That is because VASP's PAW files here are lighter."}, "values": {"host_band_gap_in_HSE06_eV": 6.25, "stable_charges": [0], "transition_levels": [], "formation_energy_with_fermi_level_at_valence_band_top_eV": {"0": 0.0}, "formation_energy_with_fermi_level_in_mid_gap_eV": 0.0, "growth_for_these_energies": {"favours_the_defect": "most", "chemical_potentials_from_elements_at_0_K_eV": {"Er": -7.96, "Y": -8.06}, "in_equilibrium_with": ["solid Er₃Al₅O₁₂ from the Materials Project"]}}, "bader_charges": {"method": "Bader's partition of r²SCAN's density in our DFT code, on VASP's structures and spins, in units of e. They are usually much smaller than formal charges.", "by_the_cell's_charge": {"0": {"guest": 2.22, "atom_that_it_replaces": 2.25, "nearest_neighbours": [{"element": "O", "count": 8, "mean_charge": -1.64, "in_the_perfect_crystal": -1.64}]}}}, "second_code": {"method": "Our DFT code repeated the stable states in r²SCAN as single points on VASP's structures and spins, with its own PAW files and its own energies of the elements. It then searched each for a lower electronic state, with the spin free and the atoms held. The structures, the band edges, any change in a larger supercell and any hydrogen-like estimate are taken from the first calculation, so those aren't checked. For a localised carrier only the closed shell at its structure was repeated, since its energy is taken from that.", "formation_energy_from_the_elements_in_mid_gap": {"VASP_eV": -0.16, "dft_eV": 0.1, "difference_as_percent": 165.8}, "search_by_charge": {"0": "It found no state more than 0.05 eV lower."}}}, "HSE06": {"method": {"name": "HSE06 supercell at one k-point, with the atoms relaxed from where r²SCAN left them after a search in PBEsol, and corrected for its size, with r²SCAN's changes of energy in a larger supercell of 160 atoms, with the 4f electrons of Er held in the core, as many as Er³⁺ has", "program": "Our DFT code, after the semilocal runs in VASP 6.6.1, with our own scripts for the search, the relaxations and the size correction", "known_error": "As it's run here, against 18 measured levels of s and p elements on a site (13 in Si or Ge), this method was 0.08 eV off on average, or 9% of the gap (36% at worst), and mostly too high, where guessing mid-gap is 32% off. That passed our mark. The tests of the method as it's run here weren't blind: the calculation, and our rules for which values count, were refined after results on those cases had been seen, though nothing was fitted to them. Any level at which the 4f shell of Er gains or loses an electron is missing, and so is any charge that needs one."}, "values": {"stable_charges": null, "transition_levels": null}}, "DD-RSH-CAM": {"method": {"name": "DD-RSH-CAM supercell at one k-point, with the atoms relaxed from where r²SCAN left them after a search in PBEsol, and corrected for its size, with r²SCAN's changes of energy in a larger supercell of 160 atoms, with the 4f electrons of Er held in the core, as many as Er³⁺ has", "program": "Our DFT code, after the semilocal runs in VASP 6.6.1, with our own scripts for the search, the relaxations and the size correction", "known_error": "As it's run here, against 16 measured levels of s and p elements on a site (13 in Si or Ge), this method was 0.10 eV off on average, or 10% of the gap (42% at worst), and mostly too high, where guessing mid-gap is 31% off. That passed our mark. It gave no value for 2 more. The tests of the method as it's run here weren't blind: the calculation, and our rules for which values count, were refined after results on those cases had been seen, though nothing was fitted to them. Any level at which the 4f shell of Er gains or loses an electron is missing, and so is any charge that needs one."}, "values": {"host_band_gap_eV": 8.08, "stable_charges": [0], "further_charges_may_be_stable": true, "transition_levels": []}}}, "agreement": "The functionals r²SCAN and DD-RSH-CAM agree that this defect stays neutral, with no donor or acceptor level. Further charges may be stable in DD-RSH-CAM. The defect has no settled list of charges in HSE06. Levels that aren't settled in HSE06 are left out of this comparison, and may differ more. These results aren't independent: the hybrids start from r²SCAN's structures and spins, or from each other's, and try no other charge, and r²SCAN takes HSE06's band edges.", "formation_energy_from_the_elements_in_mid_gap": {"about": "The guest comes from its element at 0 K, and any atom that it replaces returns to its own, so no compound limits their chemical potentials. The Fermi level is in the middle of HSE06's gap, and each method has its own lowest charge there. The elements have r²SCAN's structures and magnetic orders in each method, but for weak moments and moves worth under 0.05 eV, and any change that r²SCAN found in a larger supercell is added in each. Unless it's noted otherwise, the r²SCAN and rev-vdW-DF2 values are VASP's, shifted by our DFT code's difference from it on single points in r²SCAN. The HSE06 value comes from the same code and supercells as its levels, with no dispersion forces. The rev-vdW-DF2 value comes from single points in VASP on r²SCAN's structures and spins, at each charge within 0.5 eV of the lowest in r²SCAN. HSE06's and rev-vdW-DF2's formation energies haven't been checked against measurements. The shift of VASP's values is 0.26 eV upwards. The 4f electrons of Er are held in the core, in the metal too, which may move all these values alike by some tenths of an eV.", "r²SCAN": {"program": "VASP, shifted towards our DFT code", "charge": 0, "energy_eV": 0.1}, "HSE06": {"no_value": "It isn't settled in this method."}, "rev-vdW-DF2": {"program": "VASP, shifted towards our DFT code", "charge": 0, "energy_eV": 0.16}, "agreement": {"on_the_sign": "too near zero to tell", "spread_eV": 0.06, "spread_as_percent_of_the_mean_size": 46}}, "explaining_quantities": {"about": "These are for the first supercell, and the charges that came out stable, except those whose energy is only an estimate. Each functional relaxes from the last one's structure, and stops once it's predicted to gain under 8 meV more (16 in r²SCAN, after its first step), so distances may be a few hundredths of an Å off its own minimum, or still the last one's. One k-point can split bonds that should be equal, by as much as 6% for a soft centre in a narrow gap, and so a splitting of that size doesn't show a real distortion. A guest's move off its site may be false too. Orbitals are Kohn–Sham ones at the supercell's one k-point, which misses the band edges, and count from that functional's own valence-band top with no correction for the cell's charge, so they aren't transition levels. The nearest atoms needn't all be bonded.", "host_band_edges_on_r²SCAN's_structure_with_the_mean_potentials_aligned": {"r²SCAN": {"valence_band_top_eV": 0.0, "conduction_band_bottom_eV": 5.12}, "HSE06": {"valence_band_top_eV": -0.83, "conduction_band_bottom_eV": 5.42}}, "host_static_permittivity_in_r²SCAN_principal_values": [11.2, 11.2, 11.2], "r²SCAN": {"moments_and_shares": "within VASP's atomic spheres", "nearest_atoms_of_the_replaced_atom_Å": {"O": [2.31, 2.31, 2.31, 2.31, 2.44, 2.44, 2.44, 2.44]}, "by_charge": {"+1": {"is_settled": false, "nearest_atoms_Å": {"O": [2.28, 2.28, 2.3, 2.31, 2.33, 2.33, 2.47, 2.48]}, "guest_off_its_site_Å": 0.14, "largest_move_of_a_host_atom_Å": 0.21, "percent_of_the_trapped_carrier_on_the_guest": 1}, "0": {"no_atom_moved_in_this_functional": true, "nearest_atoms_Å": {"O": [2.29, 2.3, 2.3, 2.3, 2.43, 2.43, 2.43, 2.43]}, "guest_off_its_site_Å": 0.0, "largest_move_of_a_host_atom_Å": 0.02, "the_cell's_moment_μB": 0, "highest_filled_orbital": {"eV": -0.09, "percent_on_the_guest": 1}, "lowest_empty_orbital": {"eV": 5.35, "percent_on_the_guest": 5}}}}, "HSE06": {"moments_and_shares": "Hirshfeld's and Voronoi's, in our DFT code", "nearest_atoms_of_the_replaced_atom_Å": {"O": [2.3, 2.3, 2.31, 2.31, 2.44, 2.44, 2.44, 2.44]}, "by_charge": {"+2": {"is_settled": false, "nearest_atoms_Å": {"O": [2.26, 2.26, 2.28, 2.28, 2.34, 2.34, 2.43, 2.43]}, "guest_off_its_site_Å": 0.24, "largest_move_of_a_host_atom_Å": 0.75, "the_cell's_moment_μB": 0, "highest_filled_orbital": {"eV": -0.17, "percent_on_the_guest": 0}, "lowest_empty_orbital": {"eV": 5.29, "percent_on_the_guest": 0}}, "0": {"is_settled": false, "nearest_atoms_Å": {"O": [2.32, 2.32, 2.32, 2.32, 2.45, 2.45, 2.45, 2.45]}, "guest_off_its_site_Å": 0.0, "largest_move_of_a_host_atom_Å": 0.01, "the_cell's_moment_μB": 0, "highest_filled_orbital": {"eV": -0.11, "percent_on_the_guest": 0}, "lowest_empty_orbital": {"eV": 6.53, "percent_on_the_guest": 4}}}}, "DD-RSH-CAM": {"moments_and_shares": "Hirshfeld's and Voronoi's, in our DFT code", "nearest_atoms_of_the_replaced_atom_Å": {"O": [2.3, 2.3, 2.3, 2.3, 2.46, 2.46, 2.46, 2.46]}, "by_charge": {"+2": {"is_settled": false, "nearest_atoms_Å": {"O": [2.27, 2.27, 2.3, 2.3, 2.35, 2.35, 2.43, 2.44]}, "guest_off_its_site_Å": 0.23, "largest_move_of_a_host_atom_Å": 0.78, "the_cell's_moment_μB": 0, "highest_filled_orbital": {"eV": -0.18, "percent_on_the_guest": 0}, "lowest_empty_orbital": {"eV": 7.67, "percent_on_the_guest": 0}}, "0": {"nearest_atoms_Å": {"O": [2.31, 2.31, 2.31, 2.31, 2.46, 2.46, 2.46, 2.46]}, "guest_off_its_site_Å": 0.0, "largest_move_of_a_host_atom_Å": 0.01, "the_cell's_moment_μB": 0, "highest_filled_orbital": {"eV": -0.1, "percent_on_the_guest": 0}, "lowest_empty_orbital": {"eV": 8.35, "percent_on_the_guest": 3}}}}}, "structure": {"host": {"relaxed_in": "r²SCAN", "relaxed_by": "our DFT code", "cell": {"a": 12.01}, "sites": [["Y", "24c", 0.125, 0, 0.25], ["Al", "16a", 0, 0, 0], ["Al", "24d", 0.375, 0, 0.25], ["O", "96h", 0.0307, 0.0504, 0.649]], "starting_structure": "a measured one from the Crystallography Open Database"}, "defect_in_r²SCAN": {"supercell_vectors_Å": [[6.005, 6.005, -6.005], [6.005, 6.005, 6.005], [6.005, -6.005, -6.005]], "the_16_nearest_atoms_from_the_guest_by_charge_Å": {"+1, not settled": [["O", -1.85, 0.72, -1.12], ["O", 1.85, -1.12, 0.72], ["O", 1.84, 1.29, -0.5], ["O", -1.84, -0.5, 1.3], ["O", 0.29, -0.28, -2.3], ["O", -0.29, -2.3, -0.28], ["O", -0.25, 2.38, 0.63], ["O", 0.24, 0.64, 2.38], ["Al", 2.99, 0.09, 0.11], ["Al", -2.99, 0.11, 0.1], ["Al", -1.5, 0.1, -2.92], ["Al", 1.5, -2.92, 0.1], ["Al", 1.56, 3.08, 0.11], ["Al", -1.57, 0.1, 3.09], ["Al", 1.51, -1.41, -2.9], ["Al", -1.51, -2.91, -1.41]], "0": [["O", -1.86, 0.6, -1.21], ["O", -1.86, -0.6, 1.21], ["O", 1.86, 1.21, -0.6], ["O", 1.86, -1.21, 0.6], ["O", 0.29, 0.37, 2.38], ["O", -0.29, -2.38, -0.37], ["O", 0.29, -0.37, -2.39], ["O", -0.28, 2.39, 0.37], ["Al", -2.99, 0.0, 0.0], ["Al", 3.0, 0.0, 0.0], ["Al", -1.5, 0.0, 3.0], ["Al", -1.5, 0.0, -3.0], ["Al", 1.5, -3.0, 0.0], ["Al", 1.5, 3.0, 0.0], ["Al", -1.5, -3.0, -1.5], ["Y", -1.5, 3.0, -1.5]]}}}, "notes": {"on all the methods": ["Charges from +2 to −2 were calculated, in a supercell of 80 atoms whose images lie 10.4 Å apart. There, at one mean-value k-point, away from Γ, VASP relaxed 37 defect structures with PBEsol, and then, with r²SCAN, the best at each charge that the defect held. A relaxation stops, often at its first step in the second functional, once it is predicted to gain under 4 meV more in the first or 8 meV in the second (16 after its first step), and that gain is counted. One that runs out of steps may have up to 50 meV left. The size correction (after Kumagai and Oba) uses a static permittivity of 11.2. Of the structures in PBEsol, 16 began from random distortions, at charges of +2 and 0, and eleven of these came to no usable end. Where PBEsol left other forms near the best there, the lowest few were relaxed in r²SCAN too. That stage found no clearly lower state that is counted.", "An electron that might trap itself beside it wasn't sought.", "Every value leaves out spin–orbit coupling, which in r²SCAN hardly changes the host's gap.", "The host was relaxed with its symmetry kept. On a coarser k-mesh that both codes took, VASP's gap with the supercell's PAW files differs from our DFT code's in HSE06 by +0.012 eV (+0.2%).", "DD-RSH-CAM's share of exact exchange comes from the electronic permittivity in r²SCAN, and wasn't made self-consistent. Fitted to the screening in the random-phase approximation on r²SCAN's bands, its inverse range is 1.45 Å⁻¹.", "The search can still miss a lower structure. In 91 settled defects of a random sample, twelve further random starting structures at each charge that they held lowered the least energy at some Fermi level by over 0.1 eV in 11, in r²SCAN's first supercell. The median of those falls was 0.4 eV (17% of the gap), and the largest 1.9 eV. Counting unstable charges too, 27 of 424 states fell by over 0.1 eV. This record's values include no such further random structures.", "To scale any error here, 0.1 eV is 1.6% of this crystal's gap in HSE06. The tests and other runs of ours that the methods' notes cite mostly used earlier builds of the programs."], "on r²SCAN": ["Aligned by the mean electrostatic potential, HSE06's valence-band top lies 0.83 eV below r²SCAN's, and its conduction-band bottom 0.31 eV above r²SCAN's, whose gap is 5.12 eV with the supercell's settings. Unless it is said below, a deep level stays put while those edges move, so its depth changes by that edge's shift.", "With r²SCAN, VASP also relaxed the states that are stable or nearly so in a larger supercell, of 160 atoms whose images lie 12.0 Å apart, and corrected them likewise. That changed their energies by −0.01 eV at +2, −0.01 eV at +1 with the hole trapped and 0.00 eV at 0. The results include those changes, while the structures and the relaxation that follows a capture are the first cell's. Any other charge takes the change of the nearest one that was repeated without a trapped carrier. Counting from the valence-band top, the first cell alone gave (+1/0) at 0.69 eV. Not all of that is settled.", "At a charge of 0, it has 8 O at 2.29 to 2.43 Å, where Y had 8 O at 2.31 to 2.44 Å. At a charge of +1 the defect has the localised hole. It is shared by two O, which close from 2.91 to 2.52 Å and hold 43% and 37% of its orbital.", "At a charge of +2 it or the atoms near it can rearrange, but the best such structure that was found misses being stable by 0.14 eV where it comes nearest: it has 8 O at 2.26 to 2.44 Å, where Y had 8 O at 2.31 to 2.44 Å, and 2 O atoms have moved 0.7 Å off their sites, and two O have formed a bond of 1.52 Å.", "The following capture's numbers are only for information, and aren't settled, since the energy of one of its two charges isn't. At a charge of +1 the defect can capture an electron from the conduction-band bottom, which frees 5.56 eV. The atoms then move, by 2.4 amu^½ Å in mass-weighted distance, and give 1.34 eV to phonons, so the emission peaks at 4.22 eV. Of that relaxation, 0.40 eV is the correction for the cell's size, mostly for the ions' polarisation beyond it. The motion and its forces are only those within the cell. By the forces that set off that motion, the phonons' mean energy is 62 meV, and so the Huang–Rhys factor is 22. That makes the band 0.68 eV wide at half its height in the cold, and 0.74 eV at 300 K. The two states' parabolas cross 3.3 eV up, which is the classical barrier to capture without light. Any error in HSE06's gap passes into these energies.", "The 4f electrons of Er are held in the core, so any band edge, level or trapping that they would bring is left out.", "A hole traps itself beside it by 0.70 eV, and in the perfect crystal by 0.66 eV, so the defect hardly binds it, and the energy and levels at a charge of +1 aren't counted.", "These numbers aren't settled, and are only for information. With the Fermi level at the valence-band top, the formation energy came out at −0.56 eV at a charge of +2 and −0.69 eV at +1. A localised carrier's energy is from an orbital of the distorted cell without it, and moves with its band edge from r²SCAN to HSE06. Counted from the valence-band top, the runs put the level (+1/0) at 0.70 eV.", "O₂ is taken as no richer than at 1000 K and 1 bar, and all else is at 0 K.", "HSE06 often makes so wide a gap too narrow, by a few tenths of an eV or, in the widest, by over 2 eV, so levels may lie further from one edge or both than is given, and one just inside the true gap may be missed. The edges' error also passes into the formation energies of charged states, and of those with a shallow or localised carrier.", "The chemical potentials rest on energies at 0 K in r²SCAN, by our DFT code, of the elements, the host and any competing phases, each relaxed within its symmetry and searched for lower magnetic states in small cells. Those phases were picked from lists of known and predicted crystals by earlier calculations and learned potentials' estimates, so one may have been missed. Unmeasured cells that seem to be only the host with a little of the guest weren't counted.", "The formation energy depends only on the difference between the two chemical potentials, and other pairs may give the same.", "In our DFT code's runs too the 4f electrons of Er were held in the core, which can put a potential that is counted from the metal some tenths of an eV off.", "Only the nearest neighbours are listed, so longer bonds may be left out."], "on HSE06": ["Our DFT code then relaxed the perfect cell and three of the defect's structures in HSE06, on the same lattice. The perfect cell's atoms moved by up to 0.01 Å, which gained 0.02 eV, and the defect's structures were given the same moves beforehand. The valence-band top and the gap of 6.28 eV are HSE06's by our DFT code for the crystal's own cell, whose atoms were relaxed likewise, but on a k-mesh and with its symmetry kept. That widened the gap by 0.03 eV.", "At each structure's end our DFT code searched for a lower electronic state, with the net spin free. The atoms were held in that search, so it can miss a state that is lower only once they have moved. For the states that count it found none more than 0.03 eV lower.", "With r²SCAN, VASP also relaxed the states that are stable or nearly so in a larger supercell, of 160 atoms whose images lie 12.0 Å apart, and corrected them likewise. That changed their energies by −0.01 eV at +2, −0.01 eV at +1 and 0.00 eV at 0. HSE06 wasn't run in that cell, and its energies at those charges are given the same changes. Any other charge takes the change of the nearest one that was repeated without a trapped carrier. Where its own hole is spread and not trapped, that state takes the change of the one without it.", "Its levels in HSE06 aren't settled, since the study in r²SCAN, with self-interaction taken out, traps a hole on it, and the hybrid binds it less than that study does, and by under 0.6 eV if at all, starting from a structure from that study.", "Counting from the valence-band top, the study from r²SCAN's energies, in HSE06's gap of 6.25 eV on r²SCAN's structure, has (+1/0) at 0.70 eV. That study's energy at a charge of +1 isn't plain r²SCAN's, whose self-interaction tends to spread a carrier. The trapped hole's energy is taken from its orbital, as calculated in the same structure without that carrier. Not all of that study's levels are settled.", "These further numbers aren't settled. By HSE06's own states, at +2, +1 and 0, the metastable (+1/0) lies 0.11 eV above the valence-band top, and (+2/0) lies 0.35 eV above the valence-band top."], "on DD-RSH-CAM": ["Our DFT code then relaxed the perfect cell and three of the defect's structures in DD-RSH-CAM, on the same lattice. The perfect cell's atoms moved by up to 0.02 Å, which gained 0.08 eV, and the defect's structures were given the same moves beforehand. The valence-band top and the gap of 8.08 eV are DD-RSH-CAM's by our DFT code for the crystal's own cell, whose atoms were relaxed likewise, but on a k-mesh and with its symmetry kept. That widened the gap by 0.01 eV. DD-RSH-CAM's share of exact exchange falls from 100% at short range to 29% at long range, which is the inverse of the crystal's electronic permittivity, and is half way between at 0.3 Å.", "The study in r²SCAN has these doubts. A hole traps itself beside it by 0.70 eV, and in the perfect crystal by 0.66 eV, so the defect hardly binds it, and the energy and levels at a charge of +1 aren't counted. The hybrid started only from its structures, so a level beside a charge of +1 isn't settled here either.", "At a charge of +2, some of the holes are in a bond between the host's own O atoms. In DD-RSH-CAM the lowest such bond that we found in the perfect crystal, calculated likewise, has its own level (+2/0) 1.56 eV above the valence-band top. The defect's state in DD-RSH-CAM lies about as low as it would with such holes in such bonds far away, so they are taken as the host's, and that method counts no charge from +2 up. Whether a charge more positive than 0 is stable isn't known.", "At each structure's end our DFT code searched for a lower electronic state, with the net spin free. The atoms were held in that search, so it can miss a state that is lower only once they have moved. For the states that count it found none more than 0.03 eV lower.", "With r²SCAN, VASP also relaxed the states that are stable or nearly so in a larger supercell, of 160 atoms whose images lie 12.0 Å apart, and corrected them likewise. That changed their energies by −0.01 eV at +2, −0.01 eV at +1 and 0.00 eV at 0. DD-RSH-CAM wasn't run in that cell, and its energies at those charges are given the same changes. Any other charge takes the change of the nearest one that was repeated without a trapped carrier. Where its own hole is spread and not trapped, that state takes the change of the one without it.", "As the Fermi level rises through the gap, the defect's charge seems to go from +2 to 0. (+2/0) isn't settled, and came out 1.55 eV above the valence-band top and 6.53 eV below the conduction-band bottom. It takes more than one electron at once (negative U), and there the charge +1 lies 0.18 eV higher. No negative state was found to be stable in the gap.", "Counting from the valence-band top, the study from r²SCAN's energies, in HSE06's gap of 6.3 eV, has (+1/0) at 0.70 eV. That puts (+1/0) 5.56 eV below HSE06's conduction-band bottom. That study's energy at a charge of +1 isn't plain r²SCAN's, whose self-interaction tends to spread a carrier. The trapped hole's energy is taken from its orbital, as calculated in the same structure without that carrier. Not all of that study's levels are settled.", "At a charge of 0, it has 8 O at 2.31 to 2.46 Å, where Y had 8 O at 2.30 to 2.46 Å. At a charge of +2, it has 8 O at 2.27 to 2.44 Å, where Y had 8 O at 2.30 to 2.46 Å, and 2 O atoms have moved 0.8 Å off their sites, and two O have formed a bond of 1.44 Å.", "The defect's own relaxation in DD-RSH-CAM gained 0.19 eV at +2, 0.22 eV at +1 and 0.02 eV at 0. With self-interaction taken out, the study in r²SCAN traps a hole 0.70 eV from the valence-band top, at a charge of +1. Methods can differ by half an eV or more on such a carrier, even on one structure.", "The following capture's numbers are only for information, and aren't settled, since one of its two states isn't counted as stable. At a charge of +2 the defect can capture an electron from the conduction-band bottom, which frees 6.35 eV. The atoms then move, by 4.9 amu^½ Å in mass-weighted distance, and give 5.15 eV to phonons, so the emission peaks at 1.20 eV. Of that relaxation, 0.40 eV is the correction for the cell's size, mostly for the ions' polarisation beyond it. The motion and its forces are only those within the cell. By the forces that set off that motion, the phonons' mean energy is 74 meV, and so the Huang–Rhys factor is 69. That makes the band 1.46 eV wide at half its height in the cold, and 1.54 eV at 300 K. The two states' parabolas cross 0.07 eV up, which is the classical barrier to capture without light. Any error in DD-RSH-CAM's gap passes into these energies. This capture is at the level (+2/+1), 1.73 eV above the valence-band top and 6.35 eV below the conduction-band bottom. That isn't among the levels above, since the state at a charge of +1 misses being stable by 0.18 eV where it comes nearest. In that state, with one unpaired electron and 81% of the atoms' spin on one O, it has 8 O at 2.28 to 2.58 Å, where Y had 8 O at 2.30 to 2.46 Å.", "The 4f electrons of Er are held in the core, so any band edge, level or trapping that they would bring is left out.", "In our tests on oxides of Zn, Cd or main-group metals, DD-RSH-CAM's gap was usually wider than the measured one, in nine of them by 0.7 eV on average. So this gap may be too wide, and levels may lie nearer one edge or both than is given.", "This Er has no valence electron left to give once the defect's charge is 0, so at +2 the further holes are on the host's atoms.", "Only the nearest neighbours are listed, so longer bonds may be left out."]}, "run_times": ["HSE06 single point, with a search for lower states, in our DFT code (80 atoms): 205 s on 8 vCPUs (AMD EPYC).", "HSE06 relaxation, with a search for lower states, in our DFT code, 4 runs (80 atoms): 130 to 1,303 s each on 8 vCPUs (AMD EPYC, Intel Xeon).", "HSE06 band edges of the host in our DFT code (80 atoms): 66 s on 16 vCPUs (AMD EPYC).", "HSE06 relaxation of the host's own cell in our DFT code (80 atoms): 94 s on 8 vCPUs (AMD EPYC).", "HSE06 band edges of the host in our DFT code (80 atoms): 434 s on 8 vCPUs (Intel Xeon).", "DD-RSH-CAM single point, with a search for lower states, in our DFT code, 2 runs (80 atoms): 325 to 1,678 s each on 8 vCPUs (AMD EPYC, Intel Xeon).", "DD-RSH-CAM relaxation, with a search for lower states, in our DFT code, 5 runs (80 atoms): 237 to 3,553 s each on 8 vCPUs (AMD EPYC, Intel Xeon).", "DD-RSH-CAM band edges of the host in our DFT code (80 atoms): 80 s on 16 vCPUs (AMD EPYC).", "DD-RSH-CAM relaxation of the host's own cell in our DFT code (80 atoms): 570 s on 8 vCPUs (Intel Xeon).", "DD-RSH-CAM band edges of the host in our DFT code (80 atoms): 540 s on 8 vCPUs (Intel Xeon).", "r²SCAN single point, with a search for lower states, in our DFT code, 3 runs (80 atoms): 51 to 77 s each on 8 vCPUs (Intel Xeon).", "r²SCAN single point of a reference in our DFT code, 2 runs (2 atoms): 5 to 11 s each on 8 vCPUs (AMD EPYC, Intel Xeon)."]}